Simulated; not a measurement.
{"formula": "Rb3NaPb2F9", "space_group": "P-3m1", "property": "orbital make-up of the electronic states", "method": {"name": "r²SCAN, with Löwdin's projections of the states", "program": "our DFT code", "known_error": "In our tests on 61 crystals, our DFT code and VASP agreed within 0.05 eV on a centre and 1 point on a share nine times in ten, but another choice of orbitals often changes a share by 10 to 60% of itself, and typically moves a centre by 0.1 eV, or by 0.3 for an early metal's d and 0.7 for a metal's p."}, "notes": ["Our DFT code projects the states on free atoms' orbitals, made orthogonal by Löwdin's method, and our own script averages over energy, so counts and shares are approximate.", "A shell's centre is the mean energy of the middle 80% of its filled states, over all its element's atoms, and its marks are the means around their 10% and 90% points. Its count includes its share of the bonds, so a formally empty shell has one too.", "What a shell has below the lowest energy that is counted, as in the 2s bands of N, O and F, is left out, so its count can be short.", "Energies are from the Fermi level, and states are counted down to −12 eV, or −17 for Rb 4p and Pb 6s. A shell may have gaps between its marks, so its centre is a mean and needn't be a level. Weight in a distant band can pull a mark far out, and the centre too.", "Densities of states are of both spins, and are converged to about 5%, except beside narrow peaks and in dips. Those at the Fermi level are averaged over about 0.1 eV, so beside a steep edge they take in its tail.", "The empty d shell of Rb isn't projected on, though those of Ca, Sr and Ba are. So the other atoms' figures take in part of that weight, and can read up to about a fifth higher than they would beside one of those three.", "The rest of the states lies in shells that aren't named, such as most elements' outer s, or in no orbital, as between the atoms. Most metals' empty p shells aren't projected on, so their neighbours' counts and shares take in part of that weight.", "These states are calculated without spin–orbit coupling, which would split Pb 6p and Rb 4p."], "caution": "The crystal's structure or ground state is in some doubt; see the notes after the results.", "structure": {"cell": {"a": 6.425, "c": 8.034}, "sites": [["Rb", "1a", 0, 0, 0], ["Rb", "2d", "1/3", "2/3", 0.3573], ["Na", "1b", 0, 0, 0.5], ["Pb", "2d", "1/3", "2/3", 0.8213], ["F", "3e", 0.5, 0, 0], ["F", "6i", 0.168, 0.832, 0.659]], "relaxed_in": "r²SCAN", "starting_structure": "a calculated one from the Alexandria database"}, "values": {"filled_shells": {"Rb 4p": {"electrons_per_atom": 6.0, "centre_eV": -10.14, "lower_mark_eV": -10.4, "upper_mark_eV": -10.0}, "Pb 6s": {"electrons_per_atom": 1.6, "centre_eV": -5.54, "lower_mark_eV": -8.4, "upper_mark_eV": -0.3}, "Pb 6p": {"electrons_per_atom": 0.7, "centre_eV": -4.74, "lower_mark_eV": -6.4, "upper_mark_eV": -3.1}, "F 2p": {"electrons_per_atom": 5.7, "centre_eV": -3.7, "lower_mark_eV": -5.1, "upper_mark_eV": -3.0}}, "states_at_the_fermi_level_per_eV_per_atom": 0.23, "mean_states_per_eV_per_atom_in_ranges_from_the_fermi_level": {"−1.5 to 0 eV": 0.12, "−0.3 to 0 eV": 0.21, "0 to 0.3 eV": 0.19, "0 to 1.5 eV": 0.044}, "shares_at_the_fermi_level_percent": {"F 2p": 54, "Pb 6s": 41, "Pb 6p": 1, "the rest": 4}, "states_at_the_fermi_level_per_eV_per_atom_of_its_element": {"Pb 6s": 0.7, "Pb 6p": 0.024, "F 2p": 0.2}}, "ground_state": {"method": "r²SCAN", "program": "our DFT code", "energy_above_hull_meV_per_atom": 60, "magnetic_order": "none"}, "notes_on_the_results": {"notes": ["Within 1.5 eV of the Fermi level the density of states, per eV and atom and averaged over about 0.1 eV, is highest (0.26) at −0.10 eV. It stays above half of that from −0.23 to +0.28 eV. Within 1.5 eV of the Fermi level it is lowest (0.000) at the upper end of that range.", "The remaining notes are on the crystal's structure and ground state.", "The ground state's Fermi level lies about 0.5 eV below a gap of about 4.4 eV, with 1 hole between them for every 15 atoms.", "In our runs, under 1% of the halogen-rich crystals that began from a measured structure were metals without moments. So the real crystal may distort, split its valences or take moments, and have a gap, though HSE06 seldom opened one in such a metal's own structure."]}, "run_times": {"this_property": ["Our DFT code, r²SCAN single point with density of states (15 atoms, 245 k-points, 1,152-point k-mesh for the density of states): 15 s on 16 vCPUs (AMD EPYC)."]}}